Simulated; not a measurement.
{"formula": "Pb2TeO5", "space_group": "C2/c", "property": "Pockels effect", "method": {"name": "the symmetry of the structure as r²SCAN relaxed it, within 0.03 Å", "program": "dft", "known_error": "It is exact for that structure, but the relaxation can lose a weak distortion, and can't find one that the starting structure's symmetry forbids."}, "notes": ["The values leave out spin–orbit coupling.", "The remaining notes are on the crystal's structure and ground state.", "The gap in r²SCAN is typically 20 to 30% too narrow, by our tests.", "With spin–orbit coupling a gap in r²SCAN is usually too narrow, so it needn't be nearer the real one than the gap without."], "values": {"largest_r_pm_per_V": 0.0, "largest_n3r_pm_per_V": 0.0, "largest_n3r_over_the_permittivity_along_the_field_pm_per_V": 0.0}, "structure": {"cell": {"a": 13.126, "b": 5.762, "c": 7.564, "beta": 123.87}, "sites": [["Pb", "8f", 0.1587, 0.4906, 0.0026], ["Te", "4a", 0, 0, 0], ["O", "4e", 0, 0.1247, 0.25], ["O", "8f", 0.0553, 0.2978, 0.6282], ["O", "8f", 0.165, 0.1102, 0.1303]], "relaxed_in": "r²SCAN", "starting_structure": "a measured one from the Crystallography Open Database"}, "ground_state": {"method": "r²SCAN", "program": "dft", "energy_above_hull_meV_per_atom": 0, "magnetic_order": "none"}, "notes_on_the_results": {"notes": ["It is zero, since the crystal has an inversion centre.", "The remaining notes are on the crystal's structure and ground state.", "The crystal's relaxation began in space group Cc with 16 atoms in the primitive cell, and ended within 0.03 Å of the higher symmetry of space group C2/c."]}}